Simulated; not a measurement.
{"formula": "Li2MnRhO6", "space_group": "C2", "property": "magnetic ground state among collinear orders", "method": {"name": "r²SCAN", "program": "dft", "known_error": "On insulators without a U in our tests, it told rightly whether a magnet has a net moment or is an antiferromagnet in 124 of 135, missed measured ordered moments by 0.4 μB on average, and gave an order to 9 of 22 that really have none. Its competing phases and elements may have used any of our builds. Put on one zero, their energies agreed within 0.13 meV per atom in nine of ten, but about one magnetic run in fifty ended in another state."}, "notes": ["The moments are spins alone, and a site's is that within a sphere whose radius is about 0.4 of its atom's shortest bond. That holds only a third to three quarters of a 4d or 5d ion's spin.", "A label such as O1 counts that element's sites, in the structure's order."], "caution": "Some of these results are doubtful; see the notes after them.", "values": {"magnetic_order": "antiferromagnetic", "kind_of_order_is_decided_in_this_method": true, "net_moment_μB_per_formula_unit": 0.0, "site_moments_μB": {"Mn": [2.35, -2.35], "Rh": [1.07, -1.07], "O1": [0.28, -0.28], "O2": [0.13, -0.13], "O3": [0.17, -0.17]}, "list_of_orders": [{"order": "the ground state's order (spins opposed in all of the Mn–Rh pairs at 2.87 Å, all of the Mn–Mn pairs at 4.94 Å and none of the Mn–Rh pairs at 5.12 Å)", "energy_meV_per_magnetic_atom": -138}, {"order": "Mn opposed to Rh (spins opposed in all of the Mn–Rh pairs at 2.87 Å, none of the Mn–Mn pairs at 4.94 Å and all of the Mn–Rh pairs at 5.12 Å)", "energy_meV_per_magnetic_atom": -137}, {"order": "spins opposed in 2/3 of the Mn–Rh pairs at 2.87 Å, half of the Mn–Mn pairs at 4.94 Å and all of the Mn–Rh pairs at 5.12 Å", "energy_meV_per_magnetic_atom": -121}, {"order": "parallel spins", "energy_meV_per_magnetic_atom": 0}]}, "structure": {"cell": {"a": 4.891, "b": 8.857, "c": 4.908, "beta": 105.75}, "sites": [["Li", "2a", 0, 0, 0], ["Li", "2a", 0, 0.3008, 0], ["Mn", "2b", 0, 0.4865, 0.5], ["Rh", "2b", 0, 0.8125, 0.5], ["O", "4c", 0.2015, 0.648, 0.7187], ["O", "4c", 0.2411, 0.3469, 0.7297], ["O", "4c", 0.2485, 0.459, 0.2737]], "relaxed_in": "r²SCAN", "starting_structure": "a calculated one from the Open Quantum Materials Database"}, "ground_state": {"method": "r²SCAN", "program": "dft", "energy_above_hull_meV_per_atom": 162}, "notes_on_the_results": {"notes": ["By their coarse meshes of k-points, the list's energies can be several meV off.", "Spins are opposed in all of the Mn–Rh pairs at 2.89 Å.", "This is the lowest state found from 20 collinear starts. The list's distances and energies, per Mn or Rh atom, are from rougher runs with fewer k-points, on the structure relaxed from parallel spins. With the two compared states relaxed and with the full k-points, this state lies 161 meV per Mn or Rh atom below parallel spins. The list leaves out further states, from −120 up. In the list, the state at 0 is a metal.", "Without a U, the gap in r²SCAN of a compound with moments on an open d shell can be several times too narrow.", "The ground state leaves out spin–orbit coupling, which is strong on Rh, and can change or remove the moments, and with them the order and any gap."]}}